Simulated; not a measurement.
{"formula": "Li3Sc3GeS8", "space_group": "R-3m", "property": "electric field gradients and quadrupole couplings", "method": {"name": "r²SCAN", "program": "dft", "known_error": "In our tests on 74 crystals, 83 quadrupole couplings of various elements lay typically 10% from the measured ones, and within 25% four times in five, though small ones can be far off."}, "notes": ["The gradients are for atoms at rest. Vzz is the tensor's principal value of largest size. A coupling is the size of eQVzz/h, for the isotope's tabulated quadrupole moment Q (Stone, IAEA, INDC(NDS)-0833, 2021). A site's number counts its element's sites in the structure's order."], "caution": "The crystal's structure or ground state is in some doubt; see the notes after the results.", "values": {"sites": {"Li": {"Vzz_1e21_V_per_m2": 0.018, "asymmetry": 0.14, "isotope": "7Li", "quadrupole_coupling_size_MHz": 0.018, "highest_NQR_line_MHz": 0.009}, "Sc": {"Vzz_1e21_V_per_m2": 1.09, "asymmetry": 0.23, "Vzz_axis": "at 86° to its shortest bond (to S)", "isotope": "45Sc", "quadrupole_coupling_size_MHz": 5.8, "highest_NQR_line_MHz": 1.24}, "Ge": {"Vzz_1e21_V_per_m2": -1.59, "asymmetry": 0.0, "isotope": "73Ge", "quadrupole_coupling_size_MHz": 7.55, "highest_NQR_line_MHz": 1.26}, "S1": {"Vzz_1e21_V_per_m2": 0.152, "asymmetry": 0.0, "isotope": "33S", "quadrupole_coupling_size_MHz": 0.256, "highest_NQR_line_MHz": 0.128}, "S2": {"Vzz_1e21_V_per_m2": 9.09, "asymmetry": 0.0, "isotope": "33S", "quadrupole_coupling_size_MHz": 15.3, "highest_NQR_line_MHz": 7.63}}}, "structure": {"cell": {"a": 7.313, "c": 18.266}, "sites": [["Li", "9d", 0.5, 0, 0.5], ["Sc", "9e", 0.5, 0, 0], ["Ge", "3a", 0, 0, 0], ["S", "6c", 0, 0, 0.254], ["S", "18h", 0.157, 0.843, 0.077]], "relaxed_in": "r²SCAN", "starting_structure": "a calculated one from the Alexandria database"}, "ground_state": {"method": "r²SCAN", "program": "dft", "energy_above_hull_meV_per_atom": 56, "magnetic_order": "none"}, "notes_on_the_results": {"notes": ["The remaining notes are on the crystal's structure and ground state.", "In r²SCAN, a gap as narrow as this crystal's is often half the real one, or less."]}, "run_times": {"this_property": ["r²SCAN single point with electric field gradients (15 atoms, 5×5×5 k-mesh): 14 s on 4 vCPUs (Intel Xeon)."]}}